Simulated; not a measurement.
{"property": "how strain changes a hop's barrier", "host": "hexagonal La2O3", "formula": "La2O3", "defect": "an interstitial B", "symbol": "B_i", "method": "Plane-wave PAW DFT, in a supercell of 120 sites with one k-point away from Γ, Gaussian smearing of 0.01 eV and no symmetry, at 0 K and without vibrations, dispersion or spin–orbit coupling. The starts are the lowest form and the highest saddle of the lowest path for long-range travel that a search with elastic bands had found in r²SCAN, without strain and with an older build. r²SCAN relaxed the atoms to 0.005 eV/Å without strain, and to 0.01 at each strain of the series. The saddle, to twice those forces, came from a minimum-mode search that tested its curvature and order once but not its ends, and was mostly followed by relaxations across that mode and our own Newton steps along it. HSE06 and PBEsol each moved the atoms again, without strain. Each method has its own lattice and elastic constants, and its cutoff's middle is 570 eV in r²SCAN, 510 eV in HSE06 and 510 eV in PBEsol. Each relaxed cell was searched for lower electronic states, with an open shell's net spin held. A strained one starts from the unstrained structure and magnetic order, so another form may come lower under strain. Dipoles come from the stress less the perfect supercell's, averaged over the defect's own symmetry. Charged formation energies have Kumagai and Oba's correction, with r²SCAN's static permittivity and its slope in the strain. Their dipoles take the band edge's own slope, in place of the program's estimated offset. A barrier is a plain difference of energies.", "known_error": "This kind missed its check against measurements. The main methods missed five measured migration volumes, all small, by 93% of their mean size on average. Only one was in a host with a gap, germanium, where r²SCAN has the right sign but over twice the size. No saddle's anisotropy was checked. A migration volume can depend on the supercell's size, mostly in oxides and Ge. In r²SCAN a larger supercell changed 13 of 77 migration volumes by over 10% and 0.5 Å³, with a median of 19% among those. Ten of them were among the 32 in oxides, and two among the five in Ge.", "definitions": "Strain and stress are positive in tension. The conventional cell's a lies along x and its b in the plane of x and y, and tensors are listed as xx, yy, zz, yz, xz and xy. The elastic dipole is minus the formation energy's slope in the strain, with the atoms' chemical potentials fixed. The relaxation volume is that energy's slope in the pressure, where 1 Å³ is 6.24 meV/GPa. It's the crystal's change of volume at a fixed number of sites. An atom's listed neighbours are only its nearest, and may leave out bonds that are over about a tenth longer. A charged defect's values depend on where its electrons go, and have the Fermi level tied to the valence band's top unless they name the conduction band. Where a strain splits either edge, dipoles and slopes take its mean. In this host two valleys of the valence band's top are nearly level, so its slope is a blend of theirs. The barrier is the saddle's energy over the lowest form's, which needn't lie beside it, and leaves out the defect's formation. The migration dipole is the saddle's less the mean over the lowest form's orientations, and a positive migration volume means that pressure raises the barrier. Under biaxial strain the crystal is a film on the named plane with a free face, and under uniaxial stress a bar along the named direction with free sides, both by linear elasticity. Slopes are for the printed orientation under each equivalent plane or direction. The series takes at each sign the one that lowers the energy most, as if the defect could turn, and does so for the form and the saddle separately, so it gives the easiest copy of this hop, which needn't be enough for long-range travel. The barrier's slopes hold only while a strain splits the lowest form's orientations by less than kT.", "notes": ["By the search, a change of spin on the way could lower the barrier.", "Another form lay within 0.15 eV of the lowest, and could fall below it under strain.", "This charge needn't be the stable one at a given Fermi level.", "Without strain, one such path runs only within one plane, or any equivalent one, and the search found none as low that spreads further.", "All the methods share a supercell and k-point that needn't have the host's symmetry. Where an unpaired electron has nearly equal orbitals to choose from, that can pick one or turn the dipole."], "host_crystal": {"space_group": "P-3m1", "a_b_c_Å": {"r²SCAN": [3.935, 3.935, 6.127], "HSE06": [3.919, 3.919, 6.139], "PBEsol": [3.906, 3.906, 6.041]}, "volume_per_atom_Å3": {"r²SCAN": 16.43, "HSE06": 16.33, "PBEsol": 15.97}, "bulk_modulus_GPa": {"r²SCAN": 116, "HSE06": 117, "PBEsol": 117}, "elastic_constants_in_r²SCAN_GPa": {"C11": 212, "C12": 127, "C13": 85, "C14": 31, "C24": -31, "C33": 134, "C44": 64, "C56": 31, "C66": 43}, "band_gap_eV": {"r²SCAN": 4.23, "HSE06": 5.28, "PBEsol": 3.77}, "gap_under_pressure_meV_per_GPa": {"r²SCAN": 1.8, "HSE06": 5.2, "PBEsol": 2.1}}, "lowest_form": {"charge": -1, "net_spin_μB": 2, "structure_in_r²SCAN": {"point_group_within_0.04_Å": "m", "in_words": "One B has 1 O at 1.36 Å, 3 La at 2.71 to 2.76 Å and 2 La at 2.93 Å, and lies 0.18 Å from a site of O, which in the perfect crystal has 6 neighbours at a mean 2.73 Å. One O lies between the sites, with 1 B at 1.36 Å and 3 La at 2.31 to 2.42 Å. The largest moments, in μB, are 0.65 on B, 0.21 on O, 0.21 on La and 0.21 on La.", "nearest_atoms_Å": ["O 0.00 0.66 -0.17", "B 0.00 -0.66 0.17", "La 0.00 1.89 1.78", "La -2.00 0.64 -1.53", "La 2.00 0.64 -1.53", "La 2.00 -1.68 1.70", "La -2.00 -1.68 1.70", "La 0.00 -2.85 -1.51"]}, "Bader_charges_and_volumes_in_r²SCAN": "B -0.10 e and 14.1 Å³; O -1.60 e and 12.1 Å³; the perfect host's La +2.09 e and 18.8 Å³; the perfect host's O -1.39 e and 14.8 Å³", "elastic_dipole_eV": {"r²SCAN": [16.0, 19.9, 18.1, -0.8, 0.0, 0.0], "HSE06": [15.6, 19.4, 19.2, -0.9, 0.0, 0.0], "PBEsol": [14.8, 18.5, 18.9, -0.6, 0.0, 0.0]}, "relaxation_volume_Å3": {"r²SCAN": 25.0, "HSE06": 25.4, "PBEsol": 24.8}, "relaxation_volume_with_the_Fermi_level_at_the_conduction_band_Å3": {"r²SCAN": 24.7, "HSE06": 24.6, "PBEsol": 24.5}}, "saddle": {"charge": -1, "net_spin_μB": 2, "structure_in_r²SCAN": {"point_group_within_0.04_Å": "1", "in_words": "One B lies between the sites, with 1 O at 1.39 Å, 2 La at 2.56 Å and 2 La at 2.80 to 2.91 Å. The host's other largest moves are O by 0.38 Å. The largest moments, in μB, are 0.38 on B, 0.25 on La and 0.24 on La.", "nearest_atoms_Å": ["B 0.00 0.00 0.00", "O 1.19 -0.45 0.56", "La -0.61 -1.88 1.63", "La 1.56 -0.56 -1.95", "La 1.53 1.84 1.45", "La -2.40 -0.56 -1.55"]}, "Bader_charges_and_volumes_in_r²SCAN": "B +0.39 e and 10.0 Å³", "elastic_dipole_eV": {"r²SCAN": [10.5, 11.5, 6.9, -1.1, -3.2, 2.2], "HSE06": [10.9, 11.8, 8.5, -1.1, -2.8, 2.1], "PBEsol": [8.3, 9.6, 7.2, -0.9, -3.2, 2.3]}, "relaxation_volume_Å3": {"r²SCAN": 11.7, "HSE06": 13.1, "PBEsol": 10.7}, "relaxation_volume_with_the_Fermi_level_at_the_conduction_band_Å3": {"r²SCAN": 11.4, "HSE06": 12.3, "PBEsol": 10.4}}, "hop": {"largest_moves_between_its_ends": "B by (0.0, -0.6, -0.3) Å", "barrier_eV": {"r²SCAN": 1.57, "HSE06": 1.8, "PBEsol": 1.12}, "migration_dipole_eV": {"r²SCAN": [-7.4, -6.4, -11.2, -1.1, -3.2, 2.2], "HSE06": [-6.7, -5.8, -10.8, -1.1, -2.8, 2.1], "PBEsol": [-8.3, -7.1, -11.7, -0.9, -3.2, 2.3]}, "migration_volume_Å3": {"r²SCAN": -13.3, "HSE06": -12.3, "PBEsol": -14.1}, "slopes_of_the_barrier": {"meV_per_%_of_biaxial_strain": {"(0 0 1)": {"r²SCAN": -4, "HSE06": -6, "PBEsol": 2}}, "meV_per_%_of_strain_under_uniaxial_stress": {"[1 0 0]": {"r²SCAN": -1, "HSE06": -4, "PBEsol": 4}, "[1 1 0]": {"r²SCAN": -54, "HSE06": -53, "PBEsol": -54}, "[0 1 0]": {"r²SCAN": 52, "HSE06": 53, "PBEsol": 51}}}, "classical_rates_with_an_assumed_prefactor_of_1e13_per_s": {"at_400_°C": {"log10_of_hops_per_s": {"r²SCAN": 1.2, "HSE06": -0.5, "PBEsol": 4.6}, "factor_at_1_GPa_of_pressure": {"r²SCAN": 4.2, "HSE06": 3.8, "PBEsol": 4.6}, "range_of_the_methods_in_decades": 5.1}}}, "agreement_of_the_methods": "Each of the defect's volumes and slopes has 3 methods. Of the 7 that aren't close to zero, they agree on every sign, and their range is a median 4% of the largest size.", "series_in_r²SCAN": {"hydrostatic_pressure": {"volume_change_%": [-1.5, 0.0, 1.5], "pressure_GPa": [1.79, 0.0, -1.68], "lowest_form": {"mean_distance_from_B_to_its_1_nearest_O_Å": [1.359, 1.36, 1.362]}, "saddle": {"mean_distance_from_B_to_its_1_nearest_O_Å": [1.392, 1.389, 1.386]}, "barrier_eV": [1.419, 1.57, 1.707]}, "biaxial_strain_on_(0 0 1)": {"strain_%": [-2.0, -1.0, 0.0, 1.0, 2.0], "stress_GPa": [-5.02, -2.41, 0.0, 2.2, 4.2], "volume_change_per_unit_strain": 0.73, "lowest_form": {"mean_distance_from_B_to_its_1_nearest_O_Å": [1.362, 1.362, 1.36, 1.359, 1.358]}, "saddle": {"mean_distance_from_B_to_its_1_nearest_O_Å": [1.392, 1.39, 1.389, 1.388, 1.386]}, "barrier_eV": [1.573, 1.574, 1.57, 1.566, 1.561]}, "uniaxial_stress_along_[1 0 0]_unless_another_is_named": {"strain_%": [-1.0, 0.0, 1.0], "stress_GPa": [-0.89, 0.0, 0.87], "volume_change_per_unit_strain": 0.14, "lowest_form": {"direction": ["[1 0 0]", null, "[1 1 0]"], "mean_distance_from_B_to_its_1_nearest_O_Å": [1.362, 1.36, 1.361]}, "saddle": {"direction": ["[0 1 0]", null, "[1 1 0]"], "mean_distance_from_B_to_its_1_nearest_O_Å": [1.389, 1.389, 1.389]}, "barrier_eV": [1.542, 1.57, 1.529]}}, "run_times": ["r²SCAN relaxation and search for lower states of the perfect supercell, in the DFT code (120 atoms): 177 s on 8 vCPUs (AMD EPYC).", "r²SCAN relaxation and search for lower states, in the DFT code (121 atoms): 552 s on 8 vCPUs (Intel Xeon).", "r²SCAN relaxations and searches for lower states under strain of the perfect supercell, in the DFT code, 5 runs (120 atoms): 315 to 698 s each on 8 vCPUs (AMD EPYC).", "r²SCAN relaxations and searches for lower states under strain, in the DFT code (121 atoms): 1,976 s on 8 vCPUs (AMD EPYC).", "r²SCAN saddle search and search for lower states, in the DFT code (121 atoms): 4,132 s on 8 vCPUs (Intel Xeon).", "r²SCAN saddle searches and searches for lower states under strain, in the DFT code (121 atoms): 9,811 s on 8 vCPUs (Intel Xeon).", "HSE06 relaxation and search for lower states of the perfect supercell, in the DFT code (120 atoms): 48 s on one H200.", "HSE06 relaxation and search for lower states, in the DFT code (121 atoms): 32 s on one H100.", "HSE06 saddle search and search for lower states, in the DFT code (121 atoms): 84 s on one H100.", "PBEsol relaxation and search for lower states of the perfect supercell, in the DFT code (120 atoms): 154 s on 8 vCPUs (AMD EPYC).", "PBEsol relaxation and search for lower states, in the DFT code (121 atoms): 281 s on 8 vCPUs (Intel Xeon).", "PBEsol saddle search and search for lower states, in the DFT code (121 atoms): 879 s on 8 vCPUs (Intel Xeon)."]}